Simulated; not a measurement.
{"formula": "K3La2YO6", "space_group": "C2/m", "property": "spin–orbit splittings at the band edges", "method": {"name": "r²SCAN with spin–orbit coupling", "program": "dft", "known_error": "In our tests on 11 semiconductors with no atom heavier than tellurium, r²SCAN's split-off energies were typically 5% under the measured ones (in Carrier and Wei, arXiv:cond-mat/0403409), while its gaps are usually too narrow, and its spin splittings have had only one test against measurement (Sakano et al., arXiv:1205.3005)."}, "notes": ["The bands, and so the gap, were made self-consistent with spin–orbit coupling, with no atom moved.", "The crystal has an inversion, which with time reversal keeps every level twofold, so no band's spins are split.", "Coordinates of k are in the reciprocal axes of the conventional cell.", "The remaining notes are on the crystal's structure and ground state.", "The gap in r²SCAN is typically 20 to 30% too narrow, by our tests."], "values": {"r²SCAN_gap_without_the_coupling_eV": 4.22, "r²SCAN_gap_with_the_coupling_eV": 4.21, "valence_top_at": "near k = (0.05, 0.01, 0.24)", "conduction_bottom_at": "zone-boundary point k = (0, 1, 0)", "valence_spin_splitting_meV": 0, "valence_spin_splitting_coefficient_α_eV_Å": 0, "conduction_spin_splitting_meV": 0, "conduction_spin_splitting_coefficient_α_eV_Å": 0}, "structure": {"cell": {"a": 6.284, "b": 10.889, "c": 6.556, "beta": 108.62}, "sites": [["K", "2a", 0, 0, 0], ["K", "4g", 0, 0.3367, 0], ["La", "4h", 0, 0.1668, 0.5], ["Y", "2d", 0, 0.5, 0.5], ["O", "4i", 0.2451, 0, 0.6902], ["O", "8j", 0.2226, 0.3409, 0.6911]], "relaxed_in": "r²SCAN", "starting_structure": "a calculated one from the Alexandria database"}, "ground_state": {"method": "r²SCAN", "program": "dft", "energy_above_hull_meV_per_atom": 9, "magnetic_order": "none"}, "notes_on_the_results": {"notes": ["Without the coupling, neither edge is a threefold level that lies clear of the other bands, so no split-off energy is given."]}, "run_times": {"this_property": ["r²SCAN+SOC single point with band energies (12 atoms, 45 k-points, with a search for the band edges over many further k-points): 28 s on 16 vCPUs (Intel Xeon)."]}}